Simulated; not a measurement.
{"formula": "BaZnF4", "space_group": "Cmc2_1", "property": "permittivity and refractive index", "units": {}, "notes": ["The starting structure is a measured one from the Crystallography Open Database, with 12 atoms in the primitive cell.", "A method without structure_from relaxed the crystal itself. Its time sums all of its runs on this crystal, with any search of magnetic orders. A method with structure_from starts from that ground state, whose runs its time leaves out, and so does one with relaxed_again_from, which then relaxes the crystal by its own method. Runs on elements and free atoms, which many crystals share, are mostly left out too. Machines differ, so like runs' times can differ severalfold. K-points are counted before symmetry."], "notes_on_several_methods": [{"methods": ["B3LYP", "HSE06", "HSE06+D3", "HSEsol", "PBE0", "r²SCAN0", "r²SCANh"], "note": "The force constants come from a coarser k-mesh than usual, and are corrected by the change that r²SCAN shows between the two."}], "calculated": {"the local density approximation": [{"method": "LDA", "program": "our DFT code", "structure_from": "LDA", "calculation": "the dielectric response", "qualified_as": {"refractive index": "of the electrons alone, at long wavelengths", "birefringence": "of the electrons alone, at long wavelengths; in size"}, "values": {"static permittivity": 12.1, "electronic permittivity": 2.63, "refractive index": 1.62, "birefringence": 0.0355}, "details": {"static permittivity": "a mean over directions, with 10.1 along a, 16 along b and 9.99 along c of the calculated Cmc2_1 cell", "electronic permittivity": "a mean over directions, with 2.68 along a, 2.57 along b and 2.63 along c of the calculated Cmc2_1 cell", "refractive index": "a mean over directions, with 1.64 along a, 1.6 along b and 1.62 along c of the calculated Cmc2_1 cell"}, "vCPU_hours": 0.18, "longest_run": "Our DFT code, LDA DFPT Γ-point phonons, permittivity and Born charges with their ground state (12 atoms, 48 k-points): 2.7 min on 4 vCPUs (AMD EPYC)"}], "GGAs": [{"method": "BLYP", "program": "our DFT code", "structure_from": "BLYP", "calculation": "the dielectric response", "qualified_as": {"refractive index": "of the electrons alone, at long wavelengths", "birefringence": "of the electrons alone, at long wavelengths; in size"}, "values": {"static permittivity": 14.5, "electronic permittivity": 2.43, "refractive index": 1.56, "birefringence": 0.038}, "details": {"static permittivity": "a mean over directions, with 11.5 along a, 20.3 along b and 11.5 along c of the calculated Cmc2_1 cell", "electronic permittivity": "a mean over directions, with 2.48 along a, 2.37 along b and 2.44 along c of the calculated Cmc2_1 cell", "refractive index": "a mean over directions, with 1.58 along a, 1.54 along b and 1.56 along c of the calculated Cmc2_1 cell"}, "vCPU_hours": 0.25, "longest_run": "Our DFT code, BLYP DFPT Γ-point phonons, permittivity and Born charges with their ground state (12 atoms, 48 k-points): 57 s on 16 vCPUs (AMD EPYC)"}, {"method": "PBE", "program": "our DFT code", "structure_from": "PBE", "calculation": "the dielectric response", "qualified_as": {"refractive index": "of the electrons alone, at long wavelengths", "birefringence": "of the electrons alone, at long wavelengths; in size"}, "values": {"static permittivity": 14.3, "electronic permittivity": 2.48, "refractive index": 1.58, "birefringence": 0.0396}, "details": {"static permittivity": "a mean over directions, with 11.4 along a, 20.3 along b and 11.2 along c of the calculated Cmc2_1 cell", "electronic permittivity": "a mean over directions, with 2.54 along a, 2.42 along b and 2.49 along c of the calculated Cmc2_1 cell", "refractive index": "a mean over directions, with 1.59 along a, 1.55 along b and 1.58 along c of the calculated Cmc2_1 cell"}, "vCPU_hours": 0.35, "longest_run": "Our DFT code, PBE DFPT Γ-point phonons, permittivity and Born charges with their ground state (12 atoms, 48 k-points): 79 s on 16 vCPUs (AMD EPYC)"}, {"method": "PBEsol", "program": "our DFT code", "structure_from": "PBEsol", "calculation": "the dielectric response", "qualified_as": {"refractive index": "of the electrons alone, at long wavelengths", "birefringence": "of the electrons alone, at long wavelengths; in size"}, "values": {"static permittivity": 13.4, "electronic permittivity": 2.57, "refractive index": 1.6, "birefringence": 0.0392}, "details": {"static permittivity": "a mean over directions, with 10.5 along a, 19.4 along b and 10.5 along c of the calculated Cmc2_1 cell", "electronic permittivity": "a mean over directions, with 2.63 along a, 2.5 along b and 2.57 along c of the calculated Cmc2_1 cell", "refractive index": "a mean over directions, with 1.62 along a, 1.58 along b and 1.6 along c of the calculated Cmc2_1 cell"}, "vCPU_hours": 0.23, "longest_run": "Our DFT code, PBEsol DFPT Γ-point phonons, permittivity and Born charges with their ground state (12 atoms, 48 k-points): 51 s on 16 vCPUs (AMD EPYC)"}, {"method": "revPBE", "program": "our DFT code", "structure_from": "revPBE", "calculation": "the dielectric response", "qualified_as": {"refractive index": "of the electrons alone, at long wavelengths", "birefringence": "of the electrons alone, at long wavelengths; in size"}, "values": {"static permittivity": 15.5, "electronic permittivity": 2.42, "refractive index": 1.56, "birefringence": 0.042}, "details": {"static permittivity": "a mean over directions, with 12.8 along a, 21.3 along b and 12.4 along c of the calculated Cmc2_1 cell", "electronic permittivity": "a mean over directions, with 2.48 along a, 2.35 along b and 2.43 along c of the calculated Cmc2_1 cell", "refractive index": "a mean over directions, with 1.58 along a, 1.53 along b and 1.56 along c of the calculated Cmc2_1 cell"}, "vCPU_hours": 0.25, "longest_run": "Our DFT code, revPBE DFPT Γ-point phonons, permittivity and Born charges with their ground state (12 atoms, 48 k-points): 57 s on 16 vCPUs (AMD EPYC)"}, {"method": "RPBE", "program": "our DFT code", "structure_from": "RPBE", "calculation": "the dielectric response", "qualified_as": {"refractive index": "of the electrons alone, at long wavelengths", "birefringence": "of the electrons alone, at long wavelengths; in size"}, "values": {"static permittivity": 15.9, "electronic permittivity": 2.41, "refractive index": 1.55, "birefringence": 0.0421}, "details": {"static permittivity": "a mean over directions, with 13.5 along a, 21.4 along b and 12.8 along c of the calculated Cmc2_1 cell", "electronic permittivity": "a mean over directions, with 2.47 along a, 2.33 along b and 2.42 along c of the calculated Cmc2_1 cell", "refractive index": "a mean over directions, with 1.57 along a, 1.53 along b and 1.55 along c of the calculated Cmc2_1 cell"}, "vCPU_hours": 0.36, "longest_run": "Our DFT code, RPBE DFPT Γ-point phonons, permittivity and Born charges with their ground state (12 atoms, 48 k-points): 82 s on 16 vCPUs (AMD EPYC)"}], "GGAs with dispersion forces": [{"method": "PBE+D3", "program": "our DFT code", "structure_from": "PBE+D3", "calculation": "the dielectric response", "qualified_as": {"refractive index": "of the electrons alone, at long wavelengths", "birefringence": "of the electrons alone, at long wavelengths; in size"}, "values": {"static permittivity": 13.5, "electronic permittivity": 2.51, "refractive index": 1.58, "birefringence": 0.0385}, "details": {"static permittivity": "a mean over directions, with 11 along a, 18.7 along b and 10.8 along c of the calculated Cmc2_1 cell", "electronic permittivity": "a mean over directions, with 2.57 along a, 2.44 along b and 2.51 along c of the calculated Cmc2_1 cell", "refractive index": "a mean over directions, with 1.6 along a, 1.56 along b and 1.59 along c of the calculated Cmc2_1 cell"}, "vCPU_hours": 0.2, "longest_run": "Our DFT code, PBE+D3 DFPT Γ-point phonons, permittivity and Born charges with their ground state (12 atoms, 48 k-points): 44 s on 16 vCPUs (AMD EPYC)"}, {"method": "revPBE+D3", "program": "our DFT code", "structure_from": "revPBE+D3", "calculation": "the dielectric response", "qualified_as": {"refractive index": "of the electrons alone, at long wavelengths", "birefringence": "of the electrons alone, at long wavelengths; in size"}, "values": {"static permittivity": 14.0, "electronic permittivity": 2.47, "refractive index": 1.57, "birefringence": 0.0404}, "details": {"static permittivity": "a mean over directions, with 11.5 along a, 19.3 along b and 11.2 along c of the calculated Cmc2_1 cell", "electronic permittivity": "a mean over directions, with 2.53 along a, 2.4 along b and 2.47 along c of the calculated Cmc2_1 cell", "refractive index": "a mean over directions, with 1.59 along a, 1.55 along b and 1.57 along c of the calculated Cmc2_1 cell"}, "vCPU_hours": 0.23, "longest_run": "Our DFT code, revPBE+D3 DFPT Γ-point phonons, permittivity and Born charges with their ground state (12 atoms, 48 k-points): 51 s on 16 vCPUs (AMD EPYC)"}], "meta-GGAs": [{"method": "r²SCAN", "program": "our DFT code", "structure_from": "r²SCAN", "calculation": "the dielectric response", "qualified_as": {"refractive index": "of the electrons alone, at long wavelengths", "birefringence": "of the electrons alone, at long wavelengths; in size"}, "values": {"static permittivity": 12.1, "electronic permittivity": 2.41, "refractive index": 1.55, "birefringence": 0.0314}, "details": {"static permittivity": "a mean over directions, with 10.3 along a, 16.3 along b and 9.71 along c of the calculated Cmc2_1 cell", "electronic permittivity": "a mean over directions, with 2.45 along a, 2.35 along b and 2.42 along c of the calculated Cmc2_1 cell", "refractive index": "a mean over directions, with 1.57 along a, 1.53 along b and 1.55 along c of the calculated Cmc2_1 cell"}, "vCPU_hours": 0.46, "longest_run": "Our DFT code, r²SCAN DFPT Γ-point phonons, permittivity and Born charges with their ground state (12 atoms, 48 k-points): 1.7 min on 16 vCPUs (AMD EPYC)"}, {"method": "r²SCAN", "program": "VASP 6.6.1", "structure_from": "r²SCAN", "calculation": "the dielectric response", "qualified_as": {"refractive index": "of the electrons alone, at long wavelengths", "birefringence": "of the electrons alone, at long wavelengths; in size"}, "notes": ["VASP calculated the response to a field from finite fields, and the vibrations at Γ from displacements in r²SCAN, for the crystal as our DFT code relaxed it."], "values": {"static permittivity": 12.0, "electronic permittivity": 2.4, "refractive index": 1.55, "birefringence": 0.0316}, "details": {"static permittivity": "a mean over directions, with 10 along a, 16.2 along b and 9.66 along c of the calculated Cmc2_1 cell", "electronic permittivity": "a mean over directions, with 2.44 along a, 2.34 along b and 2.41 along c of the calculated Cmc2_1 cell", "refractive index": "a mean over directions, with 1.56 along a, 1.53 along b and 1.55 along c of the calculated Cmc2_1 cell"}}, {"method": "r²SCAN", "program": "our DFT code", "structure_from": "r²SCAN+rVV10", "calculation": "the dielectric response", "qualified_as": {"refractive index": "of the electrons alone, at long wavelengths", "birefringence": "of the electrons alone, at long wavelengths; in size"}, "values": {"electronic permittivity": 2.43, "refractive index": 1.56, "birefringence": 0.0304}, "details": {"electronic permittivity": "a mean over directions, with 2.47 along a, 2.38 along b and 2.44 along c of the calculated Cmc2_1 cell", "refractive index": "a mean over directions, with 1.57 along a, 1.54 along b and 1.56 along c of the calculated Cmc2_1 cell"}, "vCPU_hours": 2.3, "longest_run": "Our DFT code, r²SCAN+rVV10 finite-difference Γ-point phonons with their ground state (12 atoms, 48 k-points): 7.8 min on 16 vCPUs (AMD EPYC)", "time_is_shared_with": ["r²SCAN+rVV10"]}, {"method": "r²SCAN", "program": "our DFT code", "structure_from": "r²SCAN+D4", "calculation": "the dielectric response", "qualified_as": {"refractive index": "of the electrons alone, at long wavelengths", "birefringence": "of the electrons alone, at long wavelengths; in size"}, "values": {"electronic permittivity": 2.42, "refractive index": 1.55, "birefringence": 0.0311}, "details": {"electronic permittivity": "a mean over directions, with 2.46 along a, 2.36 along b and 2.43 along c of the calculated Cmc2_1 cell", "refractive index": "a mean over directions, with 1.57 along a, 1.54 along b and 1.56 along c of the calculated Cmc2_1 cell"}, "vCPU_hours": 0.92, "longest_run": "Our DFT code, r²SCAN+D4 finite-difference Γ-point phonons with their ground state (12 atoms, 48 k-points): 2.9 min on 16 vCPUs (Intel Xeon)", "time_is_shared_with": ["r²SCAN+D4"]}, {"method": "r²SCAN+D3", "program": "our DFT code", "structure_from": "r²SCAN+D3", "calculation": "the dielectric response", "qualified_as": {"refractive index": "of the electrons alone, at long wavelengths", "birefringence": "of the electrons alone, at long wavelengths; in size"}, "values": {"static permittivity": 11.7, "electronic permittivity": 2.42, "refractive index": 1.56, "birefringence": 0.0309}, "details": {"static permittivity": "a mean over directions, with 10.3 along a, 15.1 along b and 9.62 along c of the calculated Cmc2_1 cell", "electronic permittivity": "a mean over directions, with 2.46 along a, 2.37 along b and 2.43 along c of the calculated Cmc2_1 cell", "refractive index": "a mean over directions, with 1.57 along a, 1.54 along b and 1.56 along c of the calculated Cmc2_1 cell"}, "vCPU_hours": 0.44, "longest_run": "Our DFT code, r²SCAN+D3 DFPT Γ-point phonons, permittivity and Born charges with their ground state (12 atoms, 48 k-points): 99 s on 16 vCPUs (AMD EPYC)"}, {"method": "r²SCAN+D4", "program": "our DFT code", "structure_from": "r²SCAN+D4", "calculation": "the dielectric response", "values": {"static permittivity": 11.8}, "details": {"static permittivity": "a mean over directions, with 10.3 along a, 15.5 along b and 9.65 along c of the calculated Cmc2_1 cell"}, "vCPU_hours": 0.92, "longest_run": "Our DFT code, r²SCAN+D4 finite-difference Γ-point phonons with their ground state (12 atoms, 48 k-points): 2.9 min on 16 vCPUs (Intel Xeon)", "time_is_shared_with": ["r²SCAN"]}, {"method": "r²SCAN+rVV10", "program": "our DFT code", "structure_from": "r²SCAN+rVV10", "calculation": "the dielectric response", "values": {"static permittivity": 11.4}, "details": {"static permittivity": "a mean over directions, with 10.4 along a, 14.1 along b and 9.61 along c of the calculated Cmc2_1 cell"}, "vCPU_hours": 2.3, "longest_run": "Our DFT code, r²SCAN+rVV10 finite-difference Γ-point phonons with their ground state (12 atoms, 48 k-points): 7.8 min on 16 vCPUs (AMD EPYC)", "time_is_shared_with": ["r²SCAN"]}], "hybrid functionals": [{"method": "B3LYP", "program": "our DFT code", "structure_from": "B3LYP", "calculation": "the dielectric response", "qualified_as": {"refractive index": "of the electrons alone, at long wavelengths", "birefringence": "of the electrons alone, at long wavelengths; in size"}, "values": {"static permittivity": 13.4, "electronic permittivity": 2.28, "refractive index": 1.51, "birefringence": 0.0317}, "details": {"static permittivity": "a mean over directions, with 10.3 along a, 19.6 along b and 10.2 along c of the calculated Cmc2_1 cell", "electronic permittivity": "a mean over directions, with 2.32 along a, 2.23 along b and 2.29 along c of the calculated Cmc2_1 cell", "refractive index": "a mean over directions, with 1.52 along a, 1.49 along b and 1.51 along c of the calculated Cmc2_1 cell"}, "vCPU_hours": 6.1, "longest_run": "Our DFT code, B3LYP DFPT Γ-point phonons with their ground state (12 atoms, 36 k-points): 16 min on 16 vCPUs (AMD EPYC)"}, {"method": "HSE06", "program": "our DFT code", "structure_from": "HSE06", "calculation": "the dielectric response", "qualified_as": {"refractive index": "of the electrons alone, at long wavelengths", "birefringence": "of the electrons alone, at long wavelengths; in size"}, "values": {"static permittivity": 13.1, "electronic permittivity": 2.29, "refractive index": 1.51, "birefringence": 0.032}, "details": {"static permittivity": "a mean over directions, with 10.2 along a, 19 along b and 10 along c of the calculated Cmc2_1 cell", "electronic permittivity": "a mean over directions, with 2.33 along a, 2.24 along b and 2.3 along c of the calculated Cmc2_1 cell", "refractive index": "a mean over directions, with 1.53 along a, 1.5 along b and 1.52 along c of the calculated Cmc2_1 cell"}, "vCPU_hours": 5.4, "longest_run": "Our DFT code, HSE06 DFPT Γ-point phonons with their ground state (12 atoms, 36 k-points): 13 min on 16 vCPUs (AMD EPYC)"}, {"method": "HSE06+D3", "program": "our DFT code", "structure_from": "HSE06+D3", "calculation": "the dielectric response", "qualified_as": {"refractive index": "of the electrons alone, at long wavelengths", "birefringence": "of the electrons alone, at long wavelengths; in size"}, "values": {"static permittivity": 12.0, "electronic permittivity": 2.32, "refractive index": 1.52, "birefringence": 0.0311}, "details": {"static permittivity": "a mean over directions, with 9.72 along a, 16.8 along b and 9.64 along c of the calculated Cmc2_1 cell", "electronic permittivity": "a mean over directions, with 2.36 along a, 2.27 along b and 2.33 along c of the calculated Cmc2_1 cell", "refractive index": "a mean over directions, with 1.54 along a, 1.51 along b and 1.53 along c of the calculated Cmc2_1 cell"}, "vCPU_hours": 5.9, "longest_run": "Our DFT code, HSE06+D3 DFPT Γ-point phonons with their ground state (12 atoms, 36 k-points): 14 min on 16 vCPUs (AMD EPYC)"}, {"method": "HSEsol", "program": "our DFT code", "structure_from": "HSEsol", "calculation": "the dielectric response", "qualified_as": {"refractive index": "of the electrons alone, at long wavelengths", "birefringence": "of the electrons alone, at long wavelengths; in size"}, "values": {"static permittivity": 12.5, "electronic permittivity": 2.35, "refractive index": 1.53, "birefringence": 0.0318}, "details": {"static permittivity": "a mean over directions, with 9.51 along a, 18.4 along b and 9.52 along c of the calculated Cmc2_1 cell", "electronic permittivity": "a mean over directions, with 2.39 along a, 2.29 along b and 2.36 along c of the calculated Cmc2_1 cell", "refractive index": "a mean over directions, with 1.55 along a, 1.51 along b and 1.54 along c of the calculated Cmc2_1 cell"}, "vCPU_hours": 5.2, "longest_run": "Our DFT code, HSEsol DFPT Γ-point phonons with their ground state (12 atoms, 36 k-points): 15 min on 16 vCPUs (AMD EPYC)"}, {"method": "PBE0", "program": "our DFT code", "structure_from": "PBE0", "calculation": "the dielectric response", "qualified_as": {"refractive index": "of the electrons alone, at long wavelengths", "birefringence": "of the electrons alone, at long wavelengths; in size"}, "values": {"static permittivity": 13.0, "electronic permittivity": 2.29, "refractive index": 1.51, "birefringence": 0.0317}, "details": {"static permittivity": "a mean over directions, with 10 along a, 19.1 along b and 9.91 along c of the calculated Cmc2_1 cell", "electronic permittivity": "a mean over directions, with 2.33 along a, 2.24 along b and 2.3 along c of the calculated Cmc2_1 cell", "refractive index": "a mean over directions, with 1.53 along a, 1.5 along b and 1.52 along c of the calculated Cmc2_1 cell"}, "vCPU_hours": 6.1, "longest_run": "Our DFT code, PBE0 DFPT Γ-point phonons with their ground state (12 atoms, 36 k-points): 15 min on 16 vCPUs (AMD EPYC)"}, {"method": "r²SCAN0", "program": "our DFT code", "structure_from": "r²SCAN0", "calculation": "the dielectric response", "qualified_as": {"refractive index": "of the electrons alone, at long wavelengths", "birefringence": "of the electrons alone, at long wavelengths; in size"}, "values": {"static permittivity": 11.6, "electronic permittivity": 2.27, "refractive index": 1.51, "birefringence": 0.0272}, "details": {"static permittivity": "a mean over directions, with 9.58 along a, 16 along b and 9.1 along c of the calculated Cmc2_1 cell", "electronic permittivity": "a mean over directions, with 2.3 along a, 2.22 along b and 2.28 along c of the calculated Cmc2_1 cell", "refractive index": "a mean over directions, with 1.52 along a, 1.49 along b and 1.51 along c of the calculated Cmc2_1 cell"}, "vCPU_hours": 4.9, "longest_run": "Our DFT code, r²SCAN0 DFPT Γ-point phonons with their ground state (12 atoms, 36 k-points): 12 min on 16 vCPUs (AMD EPYC)"}, {"method": "r²SCANh", "program": "our DFT code", "structure_from": "r²SCANh", "calculation": "the dielectric response", "qualified_as": {"refractive index": "of the electrons alone, at long wavelengths", "birefringence": "of the electrons alone, at long wavelengths; in size"}, "values": {"static permittivity": 11.8, "electronic permittivity": 2.34, "refractive index": 1.53, "birefringence": 0.0302}, "details": {"static permittivity": "a mean over directions, with 10 along a, 16 along b and 9.43 along c of the calculated Cmc2_1 cell", "electronic permittivity": "a mean over directions, with 2.38 along a, 2.29 along b and 2.35 along c of the calculated Cmc2_1 cell", "refractive index": "a mean over directions, with 1.54 along a, 1.51 along b and 1.53 along c of the calculated Cmc2_1 cell"}, "vCPU_hours": 5.8, "longest_run": "Our DFT code, r²SCANh DFPT Γ-point phonons with their ground state (12 atoms, 36 k-points): 16 min on 16 vCPUs (AMD EPYC)"}]}}